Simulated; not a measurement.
{"formula": "Sr2MnCrO6", "space_group": "Fm-3m", "property": "magnetic moments under pressure", "method": {"name": "r²SCAN+U (U = 1.7 eV on Mn and 1 eV on Cr), from cells of slightly less and more volume with the shape and atoms relaxed, at 0 K", "program": "dft", "known_error": "In our tests of r²SCAN on three strongly magnetic metals, the net moment's fall with pressure was within 12% of the measured one in two of them, but three times too small in YFe₂, and in 29 crystals whose d ln m/d ln V was 1 or more, another meta-GGA found no magnetic order in half, and typically differed by a factor of two in the rest."}, "notes": ["The remaining notes are on the crystal's structure and ground state.", "r²SCAN+U can choose the wrong magnetic order, or give one to a crystal that really has none."], "caution": "Some of these results are doubtful; see the notes after them.", "structure": {"cell": {"a": 7.617}, "sites": [["Sr", "8c", 0.25, 0.25, 0.25], ["Mn", "4a", 0, 0, 0], ["Cr", "4b", 0.5, 0.5, 0.5], ["O", "24e", 0.2487, 0, 0]], "relaxed_in": "r²SCAN+U (U = 1.7 eV on Mn and 1 eV on Cr)", "starting_structure": "a calculated one from the Alexandria database"}, "values": {"log_moment_slope_with_log_volume": 0.68, "hydrostatic_bulk_modulus_GPa": 188}, "ground_state": {"method": "r²SCAN+U", "program": "dft", "energy_above_hull_meV_per_atom": 37, "magnetic_order": "ferrimagnetic"}, "notes_on_the_results": {"notes": ["With 2% less and more volume (steps of 0.02 in ln V), and the shape and atoms relaxed, in the same magnetic order, the pressure changes by +3.93 and −3.57 GPa, which is a bulk modulus of 188 GPa.", "The integral of the spin density's size, which is 0.54 μB per atom, changes by −1.21% when squeezed and by +1.52% when stretched, so d ln m/d ln V is 0.68. The net moment doesn't change.", "Its elastic constants didn't settle whether the structure is mechanically stable, and these results are for it with its symmetry kept.", "The remaining notes are on the crystal's structure and ground state.", "The crystal's relaxation began in space group C2/m with 10 atoms in the primitive cell, and ended within 0.03 Å of the higher symmetry of space group Fm-3m.", "The crystal comes out as a metal with its U, which suits insulators: a U favours moments, and an order of charges or orbitals that would open a gap can be missed."]}, "run_times": {"this_property": ["r²SCAN+U relaxation in a fixed cell, 9 runs (10 atoms, 9×9×9 k-mesh, spin-polarised): from 18 s (2 steps) to 79 s (4 steps) on 16 vCPUs, summing to 6.9 min."]}}